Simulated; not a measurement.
{"formula": "AgGa4", "space_group": "Cmcm", "property": "optical response and colour of a metal", "method": {"name": "r²SCAN", "program": "dft", "known_error": "In our tests on 21 metals, its reflectance near 633 nm missed the measured one by 4 percentage points in the median, but by 19 to 28 in copper, TiN and AuAl₂, and in an earlier test by 38 in VN."}, "notes": ["The spectrum is that of independent particles, without local fields or spin–orbit coupling. The free electrons' damping isn't calculated, but taken as 0.1 eV. The transitions between bands are smeared by 0.1 eV, and their lifetimes, which would smooth peaks and dips, are left out.", "A reflectance is a flat surface's at normal incidence, and the colour is that of its mirror reflection in daylight. They and ε are means over polarisations. The film is free-standing and has that mean ε, and the sunlight is AM1.5G. The sphere is far smaller than the wavelength, and a value for a range is a mean over photon energy.", "r²SCAN puts the filled d bands of Ag too high, so any transitions from them begin too low, in a true metal by some tenths of an eV.", "The lowest plasmon is taken as the first energy at which ε₁ rises through zero with an ε₂ under 2, or under 5 if that zero is sharp. The strongest peak of energy loss can lie far higher. Over 8 eV ε₁ often grazes zero, so the plasmon can be many eV wide, and another zero could have counted. Its energy hasn't been tested against measurement."], "structure": {"cell": {"a": 6.225, "b": 13.952, "c": 4.306}, "sites": [["Ag", "4c", 0, 0.0652, 0.25], ["Ga", "8g", 0.2029, 0.7036, 0.25], ["Ga", "8g", 0.2064, 0.4133, 0.25]], "relaxed_in": "r²SCAN", "starting_structure": "a calculated one from the Alexandria database"}, "values": {"unscreened_plasma_energy_of_free_electrons_eV": 6.3, "least_unscreened_plasma_energy_over_polarisations_eV": 5.29, "polarisation_of_plasmon_and_onset": "along c", "lowest_plasmon_eV": 13.27, "interband_onset_eV": null, "reflectance_percent": {"450 nm": 77, "550 nm": 74, "633 nm": 70, "650 nm": 70}, "permittivity_at_633_nm": {"ε1": -13, "ε2": 37}, "interband_ε2": {"0.5 eV": 78, "0.75 eV": 76, "1 eV": 58, "1.25 eV": 43, "1.5 eV": 41, "2 eV": 36, "3 eV": 13, "5 eV": 3.6}, "plasmonic_quality_−ε1/ε2_at_633_nm": 0.36, "colour_CIELAB": {"L*": 89, "a*": -1, "b*": -3, "C*": 3}, "sunlight_absorbed_by_an_opaque_piece_percent": 26, "daylight_through_a_10_nm_film_percent": 10, "width_of_hyperbolic_range_eV": 0.0, "absorption_of_a_small_sphere_in_water_um2_per_um3": {"400 to 700 nm": 7.2, "700 to 1350 nm": 2.9}, "mean_interband_ε2_from_800_to_2500_nm": 58}, "ground_state": {"method": "r²SCAN", "program": "dft", "energy_above_hull_meV_per_atom": 65, "magnetic_order": "none"}, "notes_on_the_results": {"notes": ["The free electrons' plasma energy is 6.30 eV (6.1 along a, 5.3 along b and 7.3 along c). The plasmon is given for light polarised along c, where the crystal conducts best. With the transitions between bands, the lowest plasmon lies at 13.27 eV, where that polarisation's ε₁ rises through zero and ε₂, with the free electrons' part, is 0.44.", "For light polarised along c, the ε₂ of the transitions between bands is already over 1 at 0.3 eV, the lowest energy that is looked at, so no onset is given. A clear window, in which it stays under 1 just above the plasmon, is looked for only where the plasmon lies under 5 eV.", "At 633 nm, by axis, ε is −13 + 40i along a, −2.0 + 37i along b and −25 + 33i along c. Depending on the polarisation, it reflects 70% along a, 64% along b and 76% along c, a contrast of 12 points.", "The absorption of a small sphere of it in water has no strong, clear peak between 0.5 and 5 eV, but rises to 89 μm² per μm³ by 5 eV. The sphere's plasmon needs ε₁ near −3.5 and a small ε₂."]}, "run_times": {"this_property": ["r²SCAN single point with independent-particle optics (10 atoms, 320 k-points, 160-point k-mesh for the optics, 129 bands, k·p interpolation between the k-points): 57 s on 4 vCPUs (AMD EPYC)."]}}